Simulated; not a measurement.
{"formula": "ZrRhSn", "space_group": "P-62c", "property": "vacancy", "of": {"defect": "Zr vacancy", "charge": 0}, "method": {"name": "r²SCAN supercell, relaxed in a fixed cell", "program": "dft", "known_error": "In 25 pure metals the vacancy's energy was 0.3 eV from the measured one on average and up to 1.1 eV off; no alloy or metallic compound was checked, and of magnetic compounds only two oxides, whose O vacancies were 0.3 and 0.9 eV too high."}, "notes": ["It is in a supercell of 54 atoms that repeats every 10.4 Å.", "In the compound the chemical potential of Zr is at most its element's, and wherever it is lower, the vacancy costs less by as much.", "The values leave out spin–orbit coupling."], "structure": {"cell": {"a": 7.352, "c": 7.299}, "sites": [["Zr", "6h", 0.0162, 0.4056, 0.25], ["Rh", "2b", 0, 0, 0.25], ["Rh", "4f", "1/3", "2/3", 0.5355], ["Sn", "6g", 0.7306, 0, 0]], "relaxed_in": "r²SCAN", "starting_structure": "a calculated one from the Materials Project"}, "values": {"formation_energy_with_its_atom_put_in_its_element_eV": 3.06, "the_same_with_no_atom_moved_eV": 3.63, "element_as": "ω-Zr (space group P6/mmm, lower in r²SCAN than its usual form)", "change_of_net_moment_muB": 0.0}, "ground_state": {"method": "r²SCAN", "program": "dft", "energy_above_hull_meV_per_atom": 0, "magnetic_order": "none"}, "notes_on_the_results": {"notes": ["Relaxing moves the nearest atoms: 5 Rh by 0.10 to 0.22 Å outwards; 6 Sn by 0.07 to 0.22 Å inwards.", "A learned potential (PET-OMat) gave DFT its first guess, and found no other low minimum by pushing the atoms around this vacancy."]}, "run_times": {"this_property": ["The learned potential PET-OMat, relaxations of a supercell with a vacancy (53 atoms, 1 defect position): 22 s on 16 vCPUs (Intel Xeon).", "r²SCAN relaxation in a fixed cell, 2 runs (3×3×3 k-mesh): 75 s (53 atoms, 6 steps) and 2.6 min (54 atoms, 5 steps) on 16 vCPUs.", "r²SCAN single point, 5 runs: from 58 s (53 atoms, 3×3×3 k-mesh) to 6.0 min (53 atoms, 175 k-points) on 16 vCPUs, summing to 15 min.", "r²SCAN single point (18 atoms, 81 k-points): 47 s on 4 vCPUs (Intel Xeon).", "Together these used 5.2 vCPU-hours.", "Its runs, timed or not, include those on the perfect crystal, but not any shared ones behind its element's energy."]}}